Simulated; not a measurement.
{"material": "amorphous SiO₂/largely crystalline HfO₂ with an oxide layer of Be", "family": "dipole layers between amorphous silica and largely crystalline hafnia", "design": {"dopant": "Be", "codopant": null, "share": 50}, "added_cations_1e14_per_cm2": {"Be": 7.26}, "method": "Learned potentials made this structure. NEP89 quenched the two films, and PET-MAD relaxed them, and then, with every mass set to 25 u, melted the middle of the stack at 5000 K, held it at 3200 K for 4.5 ps, cooled it to 1400 K in 9 ps and then to 100 K, and relaxed it. r²SCAN at 500 eV (PAW, Γ point, dipole correction) then relaxed it for up to 12 steps, towards 0.12 eV/Å. Atoms tagged 0 stayed where the potentials put them, and those tagged 2 moved as one body. The undoped stacks' and crystalline oxides' values were calculated beforehand in the DFT code, with the same PAW files. A threshold shift is the vacuum step of a blank, which is the same stack with a layer of HfO₂, less this stack's.", "check_against_measurements": "This method missed its check: for six elements, differences between mean shifts were 0.32 V off, where 0.25 was allowed and predicting no change gives 0.44. That supports a large change's direction, and not its size. The other quantities are unchecked. No measured shift was compared for Be.", "limits": "There is no silicon channel, gate metal or fixed charge, and the layer was put at the interface by hand. The potentials have no explicit long-range electrostatics. PET-MAD's energies favour large dipoles more than r²SCAN's do, so it probably exaggerates differences between layers. The slab's free faces can set its gap. The melt's height is fixed by an assumed volume for each oxide, which the added thickness mostly repeats.", "note": "This is one small glass. Its step scatters from glass to glass by 0.6 to 1.2 V, depending on the layer, so only the mean of many is a prediction. A state's shares are as the DFT code divides it among the atoms, and another division would give other shares.", "zero_of_the_shifts": "The blank only adds HfO₂ to HfO₂, which should shift nothing, yet its vacuum step lies 0.26 ± 0.05 V from that of the stack with no layer, for an unknown cause. So the zero of these shifts is unsure by about that much, and those from the blank were mostly more negative than the measured ones.", "threshold_shift_of_all_cells_V": {"mean": 0.151, "standard_error": 0.078, "cells": 127, "mean_from_the_stack_with_no_layer": 0.411}, "r2SCAN": {"vacuum_step_hafnia_less_silica_eV": -2.582, "slab_gap_eV": 3.545, "highest_filled_state_shares": {"O": 0.94, "Si": 0.02, "Hf": 0.0, "Be": 0.04}, "lowest_empty_state_shares": {"O": 0.4, "Si": 0.0, "Hf": 0.6, "Be": 0.0}, "threshold_shift_V": 0.638, "largest_force_left_eV_per_angstrom": 0.067, "dopants": {"Be": {"effective_coordination_number": 2.77, "oxygen_bond_angstrom": 1.523, "share_of_its_oxygens_on_Si": 0.68, "share_of_its_oxygens_on_Hf": 0.42}}, "Si_O_Si_bridges": 39, "oxygens_on_one_Si": 18, "O_O_bonds": 0}, "structure_from_the_learned_potentials": {"cell_angstrom": [10.5, 10.5, 28.0], "elements": "O O O O O Si Si O Si Si Si Si O O O O O O Si O O O Si O Si Si O Si Si O O O O O O Si O O O O Si O O O O Si Si Si O O O Si Si Si O O O O O O O Si O O O Si O O Si Si O O Hf Hf O Hf Hf O Hf O O O O O Hf O O O O Hf O O Hf Hf Hf Hf Hf O Hf O O Hf Hf O O O O O O O O Hf O O Hf O Hf O O O O O Hf O O Hf O O O O O Hf O O O O Hf O Hf O O O Hf O Be Be O Be O Be O Be Be Be O O O O Be O", "tags": "1110001010101101001111000100110001011100111010110101001111011100011100002121211222111211111221211111222121112222222222212111111221222111211212221111111111111111", "positions_angstrom": [[7.12, 0.612, 9.645], [7.177, 4.873, 11.092], [6.7, 3.837, 16.699], [3.056, 2.138, 5.478], [9.836, 2.84, 7.771], [6.588, 8.017, 8.728], [7.59, 6.58, 14.256], [6.633, 6.939, 7.524], [3.211, 10.117, 10.181], [5.746, 5.693, 7.036], [3.599, 10.053, 14.758], [9.728, 3.36, 6.217], [9.49, 10.009, 10.578], [3.889, 0.172, 13.317], [7.892, 8.933, 8.573], [4.243, 0.865, 9.874], [4.562, 0.267, 6.646], [6.863, 2.815, 7.711], [7.593, 6.448, 11.076], [10.322, 1.091, 12.414], [5.882, 0.771, 11.867], [6.532, 7.336, 10.204], [1.737, 2.535, 6.312], [1.404, 1.349, 7.388], [3.181, 6.99, 6.891], [10.251, 5.47, 10.212], [0.522, 5.616, 8.72], [4.098, 9.515, 7.512], [0.037, 0.662, 13.981], [7.681, 6.84, 12.652], [2.936, 9.624, 8.664], [5.341, 8.984, 8.401], [10.031, 4.957, 6.342], [1.764, 10.263, 10.938], [1.696, 6.51, 6.49], [0.275, 0.46, 11.003], [4.166, 9.236, 11.176], [8.991, 6.857, 14.94], [3.284, 7.019, 8.526], [5.412, 4.876, 8.397], [5.027, 9.976, 12.377], [0.463, 1.644, 9.897], [3.833, 5.58, 10.932], [1.871, 3.975, 7.08], [2.52, 4.856, 13.123], [6.883, 3.196, 6.116], [0.142, 3.437, 15.088], [1.089, 5.572, 13.02], [3.531, 8.483, 6.389], [9.641, 4.055, 10.672], [0.426, 2.668, 5.356], [3.99, 5.309, 12.512], [5.512, 3.273, 8.511], [0.095, 1.511, 8.344], [0.748, 5.89, 11.469], [4.311, 6.664, 13.305], [0.969, 6.977, 13.92], [0.134, 4.59, 13.928], [6.562, 4.777, 5.987], [6.019, 9.012, 13.127], [7.618, 3.174, 12.724], [8.459, 10.23, 9.322], [9.449, 0.382, 8.246], [4.343, 6.039, 6.311], [8.344, 2.953, 5.509], [5.772, 1.205, 10.34], [5.753, 2.812, 10.043], [9.019, 6.563, 10.289], [0.892, 5.282, 7.182], [4.426, 1.811, 6.269], [4.299, 2.592, 7.692], [5.72, 2.302, 5.421], [7.458, 1.857, 22.214], [0.576, 3.15, 18.412], [2.205, 0.714, 22.633], [0.475, 8.056, 18.426], [3.957, 1.864, 22.213], [5.434, 7.191, 17.963], [9.185, 0.013, 16.949], [2.202, 5.967, 22.641], [0.455, 3.117, 20.635], [9.205, 8.407, 22.583], [2.422, 7.106, 18.415], [0.482, 9.43, 16.926], [4.015, 3.22, 18.54], [5.71, 0.713, 22.637], [2.913, 8.57, 14.559], [0.953, 3.967, 16.484], [2.365, 2.004, 18.446], [7.202, 3.046, 18.423], [7.829, 1.28, 17.778], [0.453, 5.642, 20.826], [3.953, 7.117, 22.211], [1.974, 0.32, 17.412], [9.206, 9.775, 21.104], [5.776, 5.727, 16.484], [7.466, 8.032, 18.478], [5.698, 4.328, 19.086], [7.304, 3.074, 14.774], [6.354, 1.48, 15.463], [9.203, 5.965, 22.644], [0.454, 1.86, 22.214], [5.706, 9.778, 21.108], [5.425, 1.861, 18.269], [5.705, 5.969, 22.64], [2.039, 9.516, 19.023], [9.218, 9.418, 18.871], [2.129, 4.472, 18.881], [7.458, 0.392, 20.816], [5.704, 3.156, 22.588], [9.206, 3.152, 22.596], [2.204, 9.781, 21.105], [2.202, 8.408, 22.577], [0.454, 8.368, 20.624], [7.456, 7.114, 22.213], [0.454, 0.395, 20.818], [9.205, 4.524, 21.122], [7.464, 3.115, 20.635], [5.701, 8.41, 22.583], [5.886, 9.464, 19.017], [3.956, 8.369, 20.625], [2.709, 0.561, 15.609], [2.348, 5.675, 17.019], [0.634, 6.73, 16.615], [0.085, 1.416, 17.623], [5.942, 0.291, 17.012], [6.443, 7.39, 15.134], [7.46, 8.364, 20.627], [3.954, 5.642, 20.828], [6.912, 5.126, 14.66], [3.958, 0.395, 20.821], [5.705, 4.53, 21.118], [2.207, 3.155, 22.588], [7.469, 9.327, 16.895], [9.161, 4.154, 18.724], [4.055, 4.418, 16.976], [0.453, 7.116, 22.21], [3.778, 6.555, 15.918], [4.028, 8.459, 18.577], [9.204, 0.708, 22.634], [9.363, 6.9, 18.825], [7.457, 5.641, 20.827], [2.202, 4.528, 21.117], [3.957, 3.117, 20.631], [1.483, 8.483, 13.973], [8.396, 3.852, 11.488], [0.814, 9.781, 13.878], [5.961, 8.726, 14.574], [3.956, 10.173, 17.595], [3.699, 7.207, 14.536], [9.273, 0.428, 14.992], [10.439, 6.826, 15.211], [8.802, 5.645, 18.174], [6.362, 3.98, 12.113], [5.042, 9.626, 15.456], [9.106, 3.227, 15.525], [7.542, 6.158, 17.5], [5.053, 4.13, 12.786], [3.668, 6.244, 9.688], [0.746, 2.035, 14.589]]}, "structure_after_r2SCAN": {"cell_angstrom": [10.5, 10.5, 28.0], "elements": "O O O O O Si Si O Si Si Si Si O O O O O O Si O O O Si O Si Si O Si Si O O O O O O Si O O O O Si O O O O Si Si Si O O O Si Si Si O O O O O O O Si O O O Si O O Si Si O O Hf Hf O Hf Hf O Hf O O O O O Hf O O O O Hf O O Hf Hf Hf Hf Hf O Hf O O Hf Hf O O O O O O O O Hf O O Hf O Hf O O O O O Hf O O Hf O O O O O Hf O O O O Hf O Hf O O O Hf O Be Be O Be O Be O Be Be Be O O O O Be O", "tags": "1110001010101101001111000100110001011100111010110101001111011100011100002121211222111211111221211111222121112222222222212111111221222111211212221111111111111111", "positions_angstrom": [[7.122, 0.642, 9.559], [7.202, 4.852, 11.033], [6.767, 3.783, 16.562], [3.056, 2.138, 5.478], [9.836, 2.84, 7.771], [6.588, 8.017, 8.728], [7.691, 6.527, 14.173], [6.633, 6.939, 7.524], [3.221, 10.099, 10.179], [5.746, 5.693, 7.036], [3.708, 9.998, 14.662], [9.728, 3.36, 6.217], [9.47, 10.014, 10.578], [4.018, 0.187, 13.263], [7.892, 8.933, 8.573], [4.236, 0.868, 9.901], [4.562, 0.267, 6.646], [6.863, 2.815, 7.711], [7.619, 6.424, 11.021], [10.371, 1.078, 12.385], [5.987, 0.713, 11.8], [6.541, 7.33, 10.199], [1.737, 2.535, 6.312], [1.404, 1.349, 7.388], [3.181, 6.99, 6.891], [10.272, 5.458, 10.186], [0.522, 5.616, 8.72], [4.098, 9.515, 7.512], [0.111, 0.607, 13.921], [7.758, 6.823, 12.586], [2.936, 9.624, 8.664], [5.341, 8.984, 8.401], [10.031, 4.957, 6.342], [1.77, 10.217, 10.934], [1.696, 6.51, 6.49], [0.289, 0.428, 10.974], [4.194, 9.208, 11.151], [9.096, 6.788, 14.851], [3.284, 7.019, 8.526], [5.412, 4.876, 8.397], [5.11, 9.94, 12.31], [0.485, 1.625, 9.892], [3.88, 5.464, 10.857], [1.871, 3.975, 7.08], [2.585, 4.781, 13.054], [6.883, 3.196, 6.116], [0.219, 3.377, 14.995], [1.168, 5.517, 12.951], [3.531, 8.483, 6.389], [9.679, 4.036, 10.632], [0.426, 2.668, 5.356], [4.06, 5.201, 12.432], [5.512, 3.273, 8.511], [0.095, 1.511, 8.344], [0.782, 5.873, 11.43], [4.429, 6.539, 13.23], [1.083, 6.914, 13.865], [0.208, 4.532, 13.846], [6.562, 4.777, 5.987], [6.086, 8.964, 13.063], [7.665, 3.104, 12.602], [8.455, 10.234, 9.307], [9.449, 0.382, 8.246], [4.343, 6.039, 6.311], [8.344, 2.953, 5.509], [5.787, 1.193, 10.298], [5.756, 2.811, 10.048], [9.04, 6.547, 10.242], [0.892, 5.282, 7.182], [4.426, 1.811, 6.269], [4.299, 2.592, 7.692], [5.72, 2.302, 5.421], [7.578, 1.83, 22.073], [0.698, 3.126, 18.284], [2.325, 0.686, 22.492], [0.586, 8.02, 18.301], [4.077, 1.837, 22.073], [5.56, 7.16, 17.862], [9.287, -0.011, 16.863], [2.322, 5.94, 22.5], [0.575, 3.09, 20.494], [9.325, 8.38, 22.442], [2.535, 7.082, 18.299], [0.586, 9.394, 16.81], [4.139, 3.193, 18.394], [5.83, 0.686, 22.496], [3.031, 8.528, 14.377], [1.049, 3.926, 16.365], [2.482, 1.995, 18.304], [7.324, 3.039, 18.276], [7.932, 1.259, 17.662], [0.572, 5.615, 20.686], [4.073, 7.09, 22.07], [2.07, 0.293, 17.309], [9.326, 9.748, 20.964], [5.884, 5.69, 16.373], [7.567, 7.994, 18.344], [5.812, 4.317, 18.944], [7.373, 3.011, 14.644], [6.409, 1.432, 15.357], [9.323, 5.938, 22.503], [0.574, 1.833, 22.073], [5.826, 9.751, 20.968], [5.548, 1.842, 18.156], [5.825, 5.942, 22.5], [2.148, 9.482, 18.897], [9.333, 9.398, 18.759], [2.252, 4.458, 18.75], [7.578, 0.365, 20.675], [5.824, 3.128, 22.448], [9.326, 3.125, 22.456], [2.324, 9.754, 20.964], [2.322, 8.381, 22.436], [0.574, 8.341, 20.483], [7.576, 7.087, 22.072], [0.574, 0.368, 20.678], [9.325, 4.497, 20.981], [7.584, 3.088, 20.494], [5.821, 8.382, 22.442], [6.0, 9.432, 18.886], [4.076, 8.342, 20.484], [2.796, 0.48, 15.515], [2.46, 5.653, 16.9], [0.719, 6.674, 16.533], [0.186, 1.388, 17.537], [6.046, 0.26, 16.908], [6.555, 7.343, 15.058], [7.58, 8.337, 20.486], [4.074, 5.614, 20.687], [7.016, 5.073, 14.547], [4.078, 0.368, 20.68], [5.825, 4.502, 20.978], [2.327, 3.128, 22.448], [7.586, 9.285, 16.773], [9.284, 4.145, 18.596], [4.153, 4.386, 16.828], [0.573, 7.089, 22.07], [3.873, 6.586, 15.84], [4.141, 8.427, 18.432], [9.324, 0.681, 22.494], [9.466, 6.882, 18.706], [7.577, 5.614, 20.686], [2.322, 4.501, 20.977], [4.077, 3.09, 20.491], [1.574, 8.432, 13.868], [8.423, 3.829, 11.409], [0.854, 9.709, 13.816], [6.081, 8.687, 14.511], [4.059, 10.173, 17.518], [3.811, 7.161, 14.416], [9.333, 0.399, 14.913], [10.542, 6.766, 15.124], [8.928, 5.623, 18.043], [6.386, 3.883, 11.986], [5.128, 9.549, 15.397], [9.176, 3.17, 15.411], [7.65, 6.101, 17.386], [5.096, 4.0, 12.705], [3.687, 6.202, 9.652], [0.846, 1.966, 14.545]]}, "run_times": ["melt and quench of 2 cells with the learned potential PET-MAD, 64 runs (160 atoms): 2,552 to 5,423 s each on 4 vCPUs (AMD EPYC, Intel Xeon).", "r²SCAN relaxation, 127 runs (160 atoms): 100 to 763 s each on 16 vCPUs (AMD EPYC, Intel Xeon).", "HSE06 single point, 4 runs (160 atoms): 381 to 795 s each on 16 vCPUs (AMD EPYC, Intel Xeon)."]}